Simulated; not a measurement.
{"formula": "Hf2ZrCo", "space_group": "P4/mmm", "property": "relaxed structure and formation energy", "method": {"name": "r²SCAN", "program": "dft", "known_error": "On magnetic metals in our tests, it missed measured formation enthalpies by 0.08 eV per atom and volumes by 2% on average. Its competing phases and elements may have used any of our builds. Put on one zero, their energies agreed within 0.13 meV per atom in nine of ten, but about one magnetic run in fifty ended in another state."}, "notes": ["A learned potential took the relaxation's first steps, and DFT finished it. No distortion of lower symmetry was looked for, except any that an order of spins or orbitals brings, so the crystal may be unstable against one.", "The values with spin–orbit coupling rest on a further run, with no atom moved and the spins started along c. All the others leave it out.", "The hull is built from a list of measured and predicted phases of these elements, in the same method. Most of those were relaxed by a learned potential and then loosely by DFT, which in a few left the potential's cell as it was.", "In our tests the cohesive energies of 22 transition metals missed by 0.4 eV per atom on average, and a compound carries its elements' errors in proportion.", "The states at the Fermi level are averaged over about 0.1 eV.", "The formation energy is relative to hcp Hf, ω-Zr (lower in r²SCAN than its usual form) and ferromagnetic fcc Co (lower in r²SCAN than its usual form).", "r²SCAN puts the magnetic metals Cr, Fe and Co too low in energy beside many of their compounds, so one that has been made can seem unstable, most of all where that element is among its competing phases. In our tests, the formation energies of CoSb, Co₂P, Zr₂Co, HfCo₂, FeGe, FeSi and Cr₃Si lay about 0.1 to 0.2 eV per atom above measured ones, but those of Pt's alloys with Cr or Fe (CrPt₃, FePt, FePt₃ and Fe₃Pt) lay about as far below.", "r²SCAN can give a metal moments that are too large, or that the real one lacks, and can choose the wrong order."], "values": {"formation_energy_eV_per_atom": -0.164, "energy_above_hull_meV_per_atom": 54, "cohesive_energy_eV_per_atom": 5.95, "band_gap_eV": 0.0, "states_at_fermi_level_per_eV_per_atom": 0.83, "unenhanced_sommerfeld_coefficient_mJ_per_K2_per_mol_of_atoms": 1.97, "density_g_per_cm3": 10.96, "volume_Å3_per_atom": 19.21, "magnetic_order": "ferromagnetic", "kind_of_order_is_decided_in_this_method": true, "net_moment_μB_per_formula_unit": 1.18, "formation_energy_with_spin_orbit_eV_per_atom": -0.17, "band_gap_with_spin_orbit_eV": 0.0, "states_at_fermi_level_with_spin_orbit_per_eV_per_atom": 0.8, "dimensions_of_bonding": 3, "is_polar": false, "nearest_neighbours_Å": {"Hf–Co": 2.76, "Hf–Zr": 3.15}, "neighbours": {"Hf": "4 Co at 2.76 Å, 4 Zr at 3.15 Å and 5 Hf (1 at 3.17 and 4 at 3.19 Å)", "Zr": "8 Hf at 3.15 Å and 4 Zr at 3.19 Å [cuboctahedron]", "Co": "8 Hf at 2.76 Å and 4 Co at 3.19 Å"}, "shortest_distances_of_other_pairs_Å": {"Zr–Co": 3.78}, "lowest_mixture_of_other_formulas": [{"formula": "HfCo", "space_group": "Pm-3m", "share_of_atoms": 0.5, "formation_energy_eV_per_atom": -0.412, "structure_is_from": "the Materials Project"}, {"formula": "HfZr2", "space_group": "P6/mmm", "share_of_atoms": 0.375, "formation_energy_eV_per_atom": -0.03, "structure_is_from": "OQMD"}, {"formula": "Hf", "share_of_atoms": 0.125}], "energy_above_that_mixture_meV_per_atom": 54}, "structure": {"cell": {"a": 3.189, "c": 7.558}, "sites": [["Hf", "2g", 0, 0, 0.2904], ["Zr", "1c", 0.5, 0.5, 0], ["Co", "1d", 0.5, 0.5, 0.5]], "relaxed_in": "r²SCAN", "before_relaxation": {"source": "a calculated one from the Alexandria database", "space_group": "P4/mmm", "cell": {"a": 3.212, "c": 7.38}, "sites": [["Hf", "2g", 0, 0, 0.2926], ["Zr", "1c", 0.5, 0.5, 0], ["Co", "1d", 0.5, 0.5, 0.5]]}}, "notes_on_the_results": {"notes": ["Another structure of this formula, one from Alexandria in space group Cmcm, lies 17 meV per atom above the crystal."]}, "run_times": {"relaxation_and_ground_state": ["The learned potential PET-OMat, first guess at the structure, which DFT may not use (4 atoms): 8 s on 4 vCPUs (AMD EPYC).", "r²SCAN single point, 9 runs: from 8 s (4 atoms, 147 k-points, spin-polarised) to 59 s (16 atoms, 144 k-points, spin-polarised, light settings) on 4 vCPUs (Intel Xeon), summing to 4.1 min.", "r²SCAN single point, 3 runs (spin-polarised): from 28 s (16 atoms, 144 k-points, light settings) to 2.8 min (16 atoms, 900 k-points) on 16 vCPUs (Intel Xeon), summing to 4.0 min.", "r²SCAN relaxation (4 atoms, 486 k-points, spin-polarised, 5 steps): 23 s on 4 vCPUs (Intel Xeon).", "r²SCAN relaxation, 4 runs (spin-polarised, 5 steps): from 17 s (4 atoms, 2,700 k-points) to 90 s (16 atoms, 900 k-points) on 16 vCPUs, summing to 3.1 min.", "r²SCAN single point with band energies (4 atoms, 3,600 k-points, bands at 270 k-points, spin-polarised): 37 s on 16 vCPUs (Intel Xeon).", "r²SCAN single point with density of states (4 atoms, 2,000 k-points, spin-polarised): 13 s on 16 vCPUs (AMD EPYC).", "r²SCAN+SOC single point with density of states (4 atoms, 2,000 k-points): 39 s on 16 vCPUs (Intel Xeon).", "Together these used 2.6 vCPU-hours."]}}